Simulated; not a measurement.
{"formula": "CaScO(BO3)", "space_group": "Pnma", "property": "barrier to an ion's migration", "of": {"ion": "Ca", "charge": 2, "mechanism": "interstitial", "path": "the easiest that leads in all three directions"}, "method": {"name": "r²SCAN in a supercell, on paths from nudged elastic bands in the learned potential PET-MAD", "program": "The DFT code, with UPET 0.3.1 and ASE 3.30 for the paths", "known_error": "For insulators' own interstitials we have compared only four barriers with measurements, and plain r²SCAN was 0.2 to 0.4 eV too low for F in three fluorites, and 0.06 for Ag in AgBr."}, "notes": ["The barrier is the least energy, above the lowest form of one isolated interstitial, at which the hops that were found join into one network in three directions. The energy to make the interstitial, its binding to other defects, and zero-point motion are left out.", "The supercell has 84 atoms and repeats every 9.4 Å, with the crystal's lattice held. The interstitial is made by adding Ca²⁺, against a uniform background charge, so no polaron goes with it.", "The potential's own figures and the hops' lengths come from structures that the learned potential PET-MAD relaxed and DFT didn't. The potential was trained on r²SCAN, and has no notion of charge.", "Within one search, any second potential only recalculates the energies, with no atom moved, and its figures aren't given here.", "The search follows a limited number of forms and hops, and can miss a lower path.", "Fixed settings of the search for hops, unless a run says otherwise: BFGS relaxes the defect's forms to 0.015 eV/Å or for 150 steps, whichever comes first. Each hop is first relaxed halfway along, in up to 5 of the roomiest ways past the atoms in between. Only hops that may bear on a barrier, and a few more, get a band, by one of those ways. Another way gets one only if its middle lies below that band's top, so a lower way can be missed. A band starts with 5 to 9 images between its ends, and has springs of 1 eV/Å² and the improved tangent. FIRE moves it to 0.3 eV/Å or for 25 steps, and then, with its top image climbing and looser limits for the others, to 0.04 eV/Å or for 80 steps. A band that passes a resting place is split there. A top image that hasn't settled is then moved on its own, by BFGS. A hop is given up if its ends relax to other places, if over 0.12 eV/Å is left on its top image, or if an atom jumps over 2.2 Å between images. In a larger cell BFGS relaxes each form and saddle to 0.01 eV/Å or for 110 steps, with a saddle kept from moving along its unstable mode, or along its band if none is found. It counts as lost there if its fastest atom's distance to one of its 4 nearest neighbours changes by over 0.3 Å. Any band still running 120 minutes into the search is stopped, and so is any relaxation at 180 minutes.", "Fixed settings of the denser bands in PET-MAD: up to 12 hops that still have no saddle, and may decide the easiest path or the barrier that was asked for, get such bands from two starts, and keep the lower. Those have 7 to 35 images between their ends, whatever number the run has set, and springs of 5 eV/Å². FIRE moves them whole for up to 250 steps, and only then do their top images climb, by BFGS. They are given up 220 minutes into the search, and in this potential the search's other two limits on time are 180 minutes longer than usual.", "Fixed settings of DFT's correction of a hop: it takes up to 10 quasi-Newton steps, which start from the potential's force constants and move no atom over 0.2 Å. They end once the next is predicted to change the energy by under 0.02 eV, or 0.06 after the last that is allowed, and that change is added. A saddle whose first forces reach 0.15 eV/Å (rms) is also tested by a step off it, if any step is left.", "The remaining notes are on the crystal's structure and ground state.", "The gap in r²SCAN is typically 20 to 30% too narrow, by our tests."], "caution": "Some of these results are doubtful; see the notes after them.", "structure": {"cell": {"a": 10.273, "b": 3.349, "c": 9.386}, "sites": [["Ca", "4c", 0.089, 0.25, 0.1563], ["Sc", "4c", 0.1085, 0.25, 0.5733], ["B", "4c", 0.1967, 0.25, 0.8649], ["O", "4c", 0.0028, 0.25, 0.3839], ["O", "4c", 0.0636, 0.25, 0.8751], ["O", "4c", 0.2577, 0.25, 0.7339], ["O", "4c", 0.2682, 0.25, 0.9897]], "relaxed_in": "r²SCAN", "starting_structure": "a measured one from the Crystallography Open Database"}, "values": {"barrier_in_all_three_directions_eV": 0.85, "hops_calculated_in_DFT": [{"between": "form A and form A", "length_Å": 2.63, "saddle_above_the_lowest_form_eV": 0.54}, {"between": "form A and form C", "atoms_move_by_Å": [2.19, 2.11], "saddle_above_the_lowest_form_eV": 0.61}, {"between": "form A and form B", "atoms_move_by_Å": [2.47, 1.81], "saddle_above_the_lowest_form_eV": 0.63}, {"between": "form A and form B", "length_Å": 2.8, "direction": "along ⟨101⟩", "saddle_above_the_lowest_form_eV": 0.85}, {"between": "form A and form C", "length_Å": 3.74, "saddle_above_the_lowest_form_eV": 0.85}], "energy_above_the_lowest_form_eV": {"the form that turned up along a path": 0.0, "form A": 0.26, "form B": 0.49, "form C": 0.61}, "neighbours_of_the_moving_ion": {"at_the_limiting_saddle": "5 O at 2.27 to 2.44 Å and 2 B at 2.30 Å", "nearest_other_atom_there": "O at 2.84 Å", "nearest_O_there_had_they_not_moved": "1.87 to 2.67 Å"}, "by_the_learned_potential_alone": {"barrier_in_all_three_directions_without_size_correction_eV": null, "energies_along_the_limiting_hop_without_size_correction_eV": [0.32, 0.42, 0.82, 0.55, 0.56, 0.67, 0.46], "limiting_hop_bows_by_Å": 0.5}}, "ground_state": {"method": "r²SCAN", "program": "dft", "energy_above_hull_meV_per_atom": 0, "magnetic_order": "none"}, "notes_on_the_results": {"notes": ["As the potential relaxes it in this supercell, without DFT, the interstitial can rest in several forms. The lowest turned up only along one of the paths, and is at (0.17, 0.25, 0.50), with 4 O at 2.19 to 2.27 Å, 2 more O at 2.76 to 2.79 Å, 2 B at 2.70 Å and 1 Sc at 2.81 Å (1 atom of Sc has moved 1.9 Å). Form A, which is 0.32 eV higher, is at (0.10, 0.75, 0.01), with 6 O at 2.19 to 2.45 Å, 2 B at 2.48 Å and 3 Ca at 2.72 to 3.02 Å. Form B, which is 0.45 eV higher, is at (0.20, 0.25, 0.31), with 5 O at 2.15 to 2.38 Å and 2 B at 2.40 Å. Form C, which is 0.60 eV higher, is at (0.11, 0.68, 0.32), with 5 O at 2.10 to 2.46 Å, 1 B at 2.53 Å and 2 Ca at 2.78 Å.", "The barrier isn't corrected for the strain between the defect and its periodic copies, which is often worth 0.1 eV. The potential's correction, from a cell of 168 atoms (13.8 Å), wasn't applied, since its energies shift there against each other by up to 0.61 eV, which is more than strain would explain, so the cell's size may matter more than usual. With the larger cell's energies, the potential's own barrier would go from 0.82 to 1.12 eV. No elastic band was run there, and its forms and saddles were only relaxed again, so one of them may have turned into another.", "In the potential, and before any correction for the cell's size, the limiting hop has a resting place on the way, 0.28 eV below the saddle.", "On the potential's interstitial and saddle, r²SCAN found forces of 0.11 eV/Å (rms). Relaxing them in r²SCAN moved atoms by up to 0.10 Å. That took 1 step for the interstitial and 1 step for the saddle.", "Of 14 candidate hops, the potential has a finished band for 9. The search dropped 1 of the 14 beforehand, for lying over about 5 eV halfway or for sliding to another resting place. Those with no finished band include one from form A to form C, of 2.95 Å, whose roughly relaxed middle lies at 1.05 eV.", "The easiest path, which crosses the crystal along b, takes 0.54 eV, by a calculation that rests partly on structures which only the potential relaxed.", "The potential's own barrier has no value, since the interstitial's forms shift against each other by 0.30 eV between supercells of 84 and 168 atoms. Taken as they stand, its energies give 0.82 eV in this supercell."]}, "run_times": {"this_property": ["The learned potential PET-MAD, relaxations and nudged elastic bands for an interstitial's hops, then single points of the smaller cell in PET-OMat (85 atoms, at least 9 paths, minima and saddles relaxed again with 169 atoms): 31 min on 16 vCPUs (AMD EPYC).", "The learned potential PET-MAD, finite-difference Hessian to precondition DFT's steps, 9 runs (85 atoms): 73 s to 2.5 min each on 4 vCPUs (AMD EPYC), summing to 16 min.", "r²SCAN single point, 19 runs (85 atoms, 1 k-point, charged cell): 16 to 26 s each on 4 vCPUs (AMD EPYC), summing to 6.8 min.", "Together these used 9.7 vCPU-hours."]}}